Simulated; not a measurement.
{"formula": "CaNp2Cl8", "space_group": "C2/m", "property": "band gap", "method": {"name": "HSE06, without phonons or spin–orbit coupling", "program": "dft", "known_error": "We have no test on such magnets, and in our tests on four magnetic dioxides of actinides HSE06 missed the measured gap by 0.3 eV on average."}, "notes": ["Whether the gap is direct is judged in the zone of the magnetic cell, which is twice as large as the crystal's primitive cell and folds its bands.", "Spin–orbit coupling, which is left out, splits a partly filled f shell, and may change this gap markedly.", "The remaining notes are on the crystal's structure and ground state.", "A partly filled 5f shell has several states in r²SCAN, and a calculation can end in one that is up to 0.1 eV per atom above the lowest, with another gap and another ranking of the magnetic orders.", "The ground state's moments on neptunium are the spins alone, without the orbital moments that spin–orbit coupling brings. The real moments on neptunium, and their order, may be quite different, or they may vanish.", "r²SCAN puts the filled 5f levels of neptunium too high and the empty ones too low, so the real gap may be much wider than r²SCAN's, as it was by 1.5 to 2 eV in our tests of three dioxides.", "r²SCAN+rVV10 can choose the wrong magnetic order, or give one to a crystal that really has none."], "structure": {"cell": {"a": 20.014, "b": 4.049, "c": 7.155, "beta": 90.69}, "sites": [["Ca", "2a", 0, 0, 0], ["Np", "4i", 0.34, 0, 0.6698], ["Cl", "4i", 0.1079, 0, 0.5437], ["Cl", "4i", 0.1378, 0, 0.0436], ["Cl", "4i", 0.2646, 0, 0.3159], ["Cl", "4i", 0.4831, 0, 0.7531]], "relaxed_in": "r²SCAN+rVV10", "starting_structure": "a calculated one from the Alexandria database"}, "values": {"band_gap_eV": 3.49, "gap_type": "indirect", "least_direct_gap_eV": 3.54, "band_gap_with_spin_orbit_eV": null}, "ground_state": {"method": "r²SCAN+rVV10", "program": "dft", "energy_above_hull_meV_per_atom": 51, "band_gap_eV": 1.84, "band_gap_with_spin_orbit_eV": 1.66, "magnetic_order": "antiferromagnetic"}, "notes_on_the_results": {"notes": ["HSE06 with spin–orbit coupling isn't set up here for magnets. The change that the coupling makes in r²SCAN+rVV10 would leave a gap of 3.31 eV, but what it does to this partly filled shell there needn't hold in HSE06."]}, "run_times": {"this_property": ["HSE06 single point with band energies (22 atoms, 15 k-points, bands at 9 k-points, spin-polarised): 23 min on 16 vCPUs (Intel Xeon).", "HSE06 single point with band energies (22 atoms, 15 k-points, bands at 9 k-points, spin-polarised): 11 min on 32 vCPUs (Intel Xeon).", "PBEsol+U single point, 2 runs (22 atoms, 6 k-points, spin-polarised): 57 s to 1.8 min each on 4 vCPUs (Intel Xeon).", "PBEsol+U search for the lowest filling of the orbitals (22 atoms, 6 k-points, spin-polarised, light settings): 6.5 min on 4 vCPUs (Intel Xeon).", "Together these used 12 vCPU-hours."]}}